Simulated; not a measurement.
{"material": "amorphous Si₀.₈Sm₀.₂O₁.₉ on GaN", "family": "amorphous insulators on GaN and silicon carbide", "design": {"channel": "GaN", "host": "Si", "guest": "Sm", "share": 0.2, "nitrogen": 0}, "what": "one cell of amorphous Si₀.₈Sm₀.₂O₁.₉", "formula": "Sm8O76Si32", "method": "Quenched from the melt with the learned potential PET-MAD, which also gave the vibrations, and relaxed with its cell in r²SCAN (our DFT code). The gap with vibrations is from one snapshot, so its difference from the gap at rest is noisy. A gap is at Γ. It passes over one filled level for every 20 anions, and up to as many empty ones that are spread over fewer than ten atoms. The optical permittivity is from r²SCAN in VASP.", "check_against_measurements": {"summary": "Barriers for holes were compared with 18 photoemission values from three groups, mostly of simple oxides on GaN. A change of insulator within one group's values was 0.63 eV off, against 1.03 eV for predicting no change, but among the metal oxides alone it was hardly better than predicting no change. Barriers for electrons failed the same check (1.6 eV off, no better than no change), and oxynitrides, the interface's own dipole and the other properties are unchecked.", "properties": {"barrier for holes": {"bar": "missed, with an error in a change of 0.63 eV, where 0.5 was allowed and predicting no change gives 1.03", "least_change_taken_as_resolved": "0.65 eV"}}, "failed": {"barrier for electrons": "an error in a change of 1.63 eV, against a bar of 0.50 and 1.60 for predicting no change"}}, "known_limit": "Against 12 measured cases on GaN and SiC, ten of this method's conduction edges were within about 0.8 eV, as often high as low. MgO's was about 3 eV too low, and that of an oxide of Al and Ti 1.5 eV too high. So a change in the barrier for electrons between insulators was no better than predicting none. Where our DFT code holds a lanthanide's 4f shell in the core, it uses pslibrary's PAW files with an added f projector. That projector was set by agreement with VASP, so a repeat in VASP isn't wholly independent.", "caveats": ["The learned potential treated Sm as Y. DFT has Sm with its 4f shell in the core, so the edges leave out any 4f levels.", "By our own rule, a cell is partly crystallised if its cations' strongest Bragg peak is over half a perfect crystal's. Glassy ones have 0.15 to 0.4 of it, and some lie between.", "The hybrid's gaps of these glasses can miss those of real films by about 2 eV either way. Silica's is 9.9 eV against a measured 8.9 (Afanas'ev and Stesmans, 2000), and MgO's barriers on GaN are 2.3 eV for holes and 0.1 for electrons, against a measured 1.2 and 2.8 (Supardan and colleagues, 2019)."], "quench_ps": 13.8, "partly_crystallised": false, "density_g_cm3": 3.136, "optical_permittivity_zz": 2.392, "gap_ev": {"r2scan": 4.818, "hse06": 5.898, "dielectric_dependent_pbe0": 8.295, "dielectric_dependent_pbe0_with_vibrations": 7.975}, "cations": {"Si": {"anions_around": 4.0, "median_bond_angstrom": 1.623}, "Sm": {"anions_around": 6.75, "median_bond_angstrom": 2.474}}, "largest_force_left_ev_angstrom": 0.052, "structure_from_learned_potential": {"lattice_angstrom": [[12.136, 0.0, 0.0], [0.0, 12.136, 0.0], [0.0, 0.0, 12.136]], "sites_fractional": [["O", 0.598, 0.0516, 0.7242], ["Sm", 0.965, 0.3845, 0.2704], ["O", 0.1528, 0.201, 0.3486], ["Si", 0.8186, 0.05, 0.9739], ["Si", 0.0387, 0.1307, 0.3309], ["O", 0.0523, 0.5134, 0.3579], ["O", 0.7196, 0.5619, 0.4212], ["Si", 0.3167, 0.5239, 0.1051], ["Si", 0.0989, 0.46, 0.8837], ["O", 0.4921, 0.8704, 0.7781], ["O", 0.2946, 0.581, 0.7703], ["O", 0.6735, 0.8425, 0.4298], ["O", 0.1644, 0.7046, 0.4323], ["O", 0.4052, 0.8182, 0.1613], ["Si", 0.5465, 0.5691, 0.1362], ["O", 0.1391, 0.744, 0.9658], ["O", 0.6182, 0.8758, 0.1806], ["Si", 0.7509, 0.897, 0.1793], ["O", 0.6037, 0.1739, 0.3392], ["O", 0.0097, 0.1364, 0.8441], ["O", 0.5496, 0.3806, 0.3789], ["Sm", 0.3466, 0.727, 0.3447], ["O", 0.5002, 0.7058, 0.4625], ["Si", 0.3302, 0.4936, 0.8643], ["O", 0.5186, 0.9042, 0.5717], ["O", 0.853, 0.2711, 0.8091], ["Si", 0.7444, 0.5122, 0.304], ["Si", 0.1038, 0.7462, 0.5512], ["O", 0.0643, 0.2857, 0.7066], ["Si", 0.5441, 0.8323, 0.4617], ["O", 0.8502, 0.5645, 0.2288], ["Si", 0.5274, 0.8159, 0.1034], ["Si", 0.0434, 0.6357, 0.4018], ["O", 0.0841, 0.8751, 0.5558], ["O", 0.4014, 0.4486, 0.5835], ["Si", 0.6326, 0.3205, 0.6604], ["O", 0.2971, 0.3945, 0.1161], ["O", 0.3442, 0.5527, 0.4124], ["O", 0.7027, 0.8749, 0.6835], ["O", 0.4627, 0.886, 0.3702], ["Sm", 0.7933, 0.0245, 0.6926], ["O", 0.1752, 0.175, 0.5647], ["Sm", 0.4517, 0.0645, 0.3368], ["O", 0.2089, 0.1384, 0.7904], ["Si", 0.2382, 0.2158, 0.4519], ["O", 0.409, 0.0404, 0.9], ["Si", 0.2025, 0.861, 0.9566], ["Si", 0.294, 0.4681, 0.4979], ["O", 0.4181, 0.5716, 0.1845], ["O", 0.086, 0.5281, 0.7688], ["O", 0.0177, 0.357, 0.8996], ["O", 0.5663, 0.6898, 0.0854], ["Si", 0.7449, 0.2674, 0.8867], ["Si", 0.3036, 0.914, 0.1808], ["O", 0.9991, 0.6815, 0.1176], ["O", 0.3554, 0.0385, 0.1809], ["O", 0.3198, 0.8392, 0.8992], ["O", 0.5521, 0.4737, 0.0433], ["O", 0.8857, 0.8855, 0.4718], ["Si", 0.9884, 0.9613, 0.5168], ["O", 0.1338, 0.9557, 0.8901], ["O", 0.2869, 0.3042, 0.6916], ["O", 0.7749, 0.9709, 0.0718], ["O", 0.2587, 0.3484, 0.4539], ["O", 0.7474, 0.0469, 0.4866], ["O", 0.8153, 0.7791, 0.1775], ["O", 0.3561, 0.5549, 0.9781], ["O", 0.4256, 0.418, 0.8069], ["O", 0.2246, 0.4131, 0.8878], ["Si", 0.405, 0.3632, 0.6853], ["Si", 0.5465, 0.2864, 0.2883], ["Si", 0.1819, 0.2224, 0.6871], ["O", 0.0733, 0.539, 0.9854], ["O", 0.7195, 0.1436, 0.9347], ["O", 0.6162, 0.3151, 0.1763], ["O", 0.7165, 0.2479, 0.5913], ["O", 0.2511, 0.8683, 0.2909], ["O", 0.1985, 0.5126, 0.5816], ["Si", 0.4334, 0.9094, 0.89], ["Si", 0.0262, 0.1666, 0.0944], ["Si", 0.5799, 0.9204, 0.69], ["Sm", 0.7591, 0.2152, 0.4222], ["O", 0.6352, 0.5424, 0.2294], ["O", 0.971, 0.7159, 0.3228], ["O", 0.6185, 0.4457, 0.6312], ["O", 0.1393, 0.1433, 0.0108], ["O", 0.0424, 0.0891, 0.2029], ["O", 0.2185, 0.9081, 0.0787], ["O", 0.6506, 0.2919, 0.7949], ["O", 0.4994, 0.2688, 0.6698], ["O", 0.5, 0.2623, 0.9994], ["O", 0.8439, 0.9905, 0.8622], ["O", 0.9138, 0.1279, 0.0321], ["Si", 0.5937, 0.3468, 0.0503], ["Si", 0.1083, 0.6475, 0.0525], ["Si", 0.7712, 0.9331, 0.4226], ["Sm", 0.5563, 0.5275, 0.4816], ["O", 0.3461, 0.1435, 0.4436], ["O", 0.9372, 0.217, 0.3529], ["O", 0.9517, 0.0382, 0.6156], ["O", 0.2126, 0.6093, 0.1315], ["O", 0.7843, 0.9629, 0.2902], ["O", 0.5189, 0.8788, 0.9884], ["O", 0.1663, 0.7097, 0.6626], ["Si", 0.9053, 0.6879, 0.2115], ["Si", 0.1266, 0.0877, 0.8847], ["O", 0.4283, 0.2388, 0.2456], ["O", 0.0362, 0.027, 0.4107], ["Si", 0.9858, 0.2626, 0.8122], ["Sm", 0.5168, 0.1601, 0.8354], ["Si", 0.1842, 0.5818, 0.6946], ["Sm", 0.339, 0.2218, 0.1001], ["O", 0.7147, 0.3483, 0.9871], ["O", 0.7895, 0.3849, 0.3139], ["O", 0.0253, 0.2921, 0.1328], ["O", 0.0006, 0.6618, 0.5284]]}, "structure_after_r2scan": {"lattice_angstrom": [[11.843, 0.118, 0.144], [0.118, 12.082, -0.061], [0.144, -0.061, 12.28]], "sites_fractional": [["O", 0.5691, 0.0525, 0.7256], ["Sm", 0.9901, 0.3825, 0.2585], ["O", 0.174, 0.1896, 0.3464], ["Si", 0.8279, 0.0559, 0.9811], ["Si", 0.0561, 0.122, 0.3272], ["O", 0.0517, 0.5165, 0.3632], ["O", 0.7439, 0.5489, 0.4154], ["Si", 0.3108, 0.5431, 0.1071], ["Si", 0.0932, 0.4563, 0.8933], ["O", 0.5015, 0.8539, 0.7779], ["O", 0.2853, 0.5785, 0.7726], ["O", 0.6719, 0.841, 0.4263], ["O", 0.1536, 0.7073, 0.4408], ["O", 0.4031, 0.8326, 0.1561], ["Si", 0.5465, 0.5788, 0.1466], ["O", 0.1324, 0.7399, 0.9498], ["O", 0.6111, 0.9041, 0.1811], ["Si", 0.7498, 0.9099, 0.1849], ["O", 0.6163, 0.1612, 0.306], ["O", 0.0248, 0.1302, 0.8429], ["O", 0.5833, 0.3561, 0.3828], ["Sm", 0.3374, 0.7256, 0.3422], ["O", 0.5049, 0.6963, 0.4656], ["Si", 0.3275, 0.4952, 0.8663], ["O", 0.5125, 0.8954, 0.5747], ["O", 0.8514, 0.2614, 0.8147], ["Si", 0.7535, 0.5073, 0.293], ["Si", 0.0874, 0.7465, 0.5593], ["O", 0.0664, 0.2839, 0.713], ["Si", 0.5408, 0.8245, 0.465], ["O", 0.8499, 0.5695, 0.214], ["Si", 0.5312, 0.8266, 0.1065], ["Si", 0.0326, 0.6399, 0.4057], ["O", 0.075, 0.8775, 0.5679], ["O", 0.4009, 0.4565, 0.5817], ["Si", 0.6353, 0.3092, 0.6645], ["O", 0.281, 0.4201, 0.1352], ["O", 0.3339, 0.5479, 0.4093], ["O", 0.707, 0.8921, 0.6763], ["O", 0.4553, 0.8745, 0.3756], ["Sm", 0.783, 0.0542, 0.6935], ["O", 0.1836, 0.173, 0.5653], ["Sm", 0.4596, 0.0528, 0.3215], ["O", 0.2294, 0.1383, 0.7845], ["Si", 0.2527, 0.2102, 0.4537], ["O", 0.4008, 0.0192, 0.9033], ["Si", 0.2078, 0.8505, 0.9486], ["Si", 0.2886, 0.4678, 0.4996], ["O", 0.4115, 0.5923, 0.1864], ["O", 0.0759, 0.5213, 0.7792], ["O", 0.0144, 0.3503, 0.9088], ["O", 0.5802, 0.7008, 0.1093], ["Si", 0.7358, 0.2615, 0.8902], ["Si", 0.2879, 0.9178, 0.1747], ["O", 0.9899, 0.7025, 0.1104], ["O", 0.335, 0.0438, 0.1808], ["O", 0.3328, 0.8138, 0.9076], ["O", 0.5451, 0.4883, 0.0501], ["O", 0.8845, 0.894, 0.4705], ["Si", 0.9875, 0.9682, 0.5163], ["O", 0.153, 0.9455, 0.8708], ["O", 0.2889, 0.3111, 0.6929], ["O", 0.7911, 0.973, 0.0778], ["O", 0.2611, 0.3446, 0.4582], ["O", 0.7286, 0.0499, 0.4866], ["O", 0.8004, 0.7844, 0.1885], ["O", 0.3511, 0.559, 0.9785], ["O", 0.4281, 0.4215, 0.8043], ["O", 0.2241, 0.4109, 0.8949], ["Si", 0.4084, 0.3721, 0.6811], ["Si", 0.5538, 0.2799, 0.2784], ["Si", 0.188, 0.2237, 0.6853], ["O", 0.0665, 0.537, 0.9959], ["O", 0.7276, 0.1535, 0.9657], ["O", 0.6097, 0.3215, 0.164], ["O", 0.7261, 0.2387, 0.5953], ["O", 0.2346, 0.8689, 0.2826], ["O", 0.1894, 0.5086, 0.587], ["Si", 0.4425, 0.8918, 0.891], ["Si", 0.0518, 0.1482, 0.0928], ["Si", 0.5759, 0.921, 0.6883], ["Sm", 0.7588, 0.2185, 0.4122], ["O", 0.6276, 0.5391, 0.2427], ["O", 0.9658, 0.7164, 0.32], ["O", 0.6264, 0.4375, 0.6414], ["O", 0.1599, 0.1231, 0.002], ["O", 0.0637, 0.0732, 0.2017], ["O", 0.2088, 0.9012, 0.07], ["O", 0.6439, 0.2598, 0.793], ["O", 0.4983, 0.2709, 0.6579], ["O", 0.4765, 0.2778, 0.9968], ["O", 0.8446, 0.005, 0.8639], ["O", 0.9325, 0.127, 0.0369], ["Si", 0.5766, 0.3564, 0.0428], ["Si", 0.0995, 0.6564, 0.0466], ["Si", 0.7652, 0.9373, 0.425], ["Sm", 0.5732, 0.5201, 0.4834], ["O", 0.3669, 0.141, 0.4491], ["O", 0.9531, 0.2136, 0.3419], ["O", 0.9467, 0.0577, 0.6043], ["O", 0.2051, 0.6325, 0.1283], ["O", 0.7838, 0.9726, 0.2954], ["O", 0.5352, 0.868, 0.9839], ["O", 0.1447, 0.704, 0.6695], ["Si", 0.8993, 0.6954, 0.2095], ["Si", 0.1453, 0.0778, 0.8754], ["O", 0.4249, 0.2477, 0.2538], ["O", 0.0487, 0.0223, 0.4102], ["Si", 0.9878, 0.2561, 0.819], ["Sm", 0.4633, 0.1656, 0.828], ["Si", 0.1718, 0.5771, 0.7005], ["Sm", 0.3042, 0.2393, 0.1232], ["O", 0.6944, 0.3617, 0.9682], ["O", 0.8037, 0.3805, 0.2861], ["O", 0.0831, 0.2716, 0.1324], ["O", 0.9804, 0.6686, 0.5289]]}, "run_times": ["r²SCAN and HSE06 on the channel's crystal in our DFT code (4 atoms): 11 s on 16 vCPUs (Intel Xeon).", "melt, quench and vibrations of the glass with PET-MAD, 6 runs (116 atoms): 2,537 to 2,732 s each on 4 vCPUs (AMD EPYC).", "r²SCAN relaxation of the glass in our DFT code, 6 runs (116 atoms): 136 to 487 s each on 16 vCPUs (AMD EPYC, Intel Xeon).", "levels of the glass in our DFT code, once with HSE06 and twice with dielectric-dependent PBE0, 6 runs (116 atoms): 236 to 790 s each on 16 vCPUs (AMD EPYC, Intel Xeon).", "melt and quench of the insulator on the channel with PET-MAD, 10 runs (293 atoms): 911 to 1,542 s each on 16 vCPUs (AMD EPYC, Intel Xeon).", "r²SCAN relaxation of the stack in our DFT code, 10 runs (383 atoms): 429 to 1,152 s each on 16 vCPUs (AMD EPYC, Intel Xeon)."]}